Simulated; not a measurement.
{"formula": "Mg3Ni2IrIn3", "space_group": "P-62m", "property": "Mössbauer parameters", "of": {"nucleus": "193Ir"}, "method": {"name": "r²SCAN", "program": "dft", "known_error": "These runs use's own PAW data, which differ from the ground state's."}, "notes": ["Spin–orbit coupling is left out, which can move the gradients at and beside Ir and In. In our tests it moved some heavy elements' by next to nothing, and Bi's in Bi₂Se₃ by over half."], "values": {"sites": {"Ir": {"isomer_shift_mm_per_s": 0.16, "quadrupole_splitting_mm_per_s": 0.72, "Vzz_1e21_V_per_m2": 4.68, "asymmetry": 0, "Vzz_axis": "along c"}}}, "structure": {"cell": {"a": 7.534, "c": 3.12}, "sites": [["Mg", "3f", 0.2808, 0, 0], ["Ni", "2c", "1/3", "2/3", 0], ["Ir", "1b", 0, 0, 0.5], ["In", "3g", 0.6198, 0, 0.5]], "relaxed_in": "r²SCAN", "starting_structure": "a calculated one from the Alexandria database"}, "ground_state": {"method": "r²SCAN", "program": "dft", "energy_above_hull_meV_per_atom": 104, "magnetic_order": "none"}, "notes_on_the_results": {"notes": ["The parameters are for atoms at rest. Velocities are for the γ ray of 73 keV. The splitting has the sign of eQVzz, for the ground level's tabulated quadrupole moment Q of +751 mb (Stone, IAEA, INDC(NDS)-0833, 2021).", "By Löwdin's projections in the DFT code, Ir's d orbitals hold 8.58 electrons, and dxy + dx²−y² − (dxz + dyz)/2 − dz² is +0.06, with z along the axis of Vzz. These counts move charge from anions to cations, so they compare only between sites with like neighbours, and to about 0.03 electron. A positive imbalance makes Vzz more positive, but uneven p orbitals, which aren't counted, often outweigh it.", "The isomer shift is against Ir metal, from the density at the nucleus by a straight line that is fitted to the measured shifts of 7 sites. So few sites make the known error itself unsure, and five of them are complex ions, which we calculated in salts of our own choice."]}, "run_times": {"this_property": ["r²SCAN single point with electric field gradients (9 atoms, 3,146 k-points): 1.9 min on 4 vCPUs (Intel Xeon).", "r²SCAN single point with electric field gradients on a coarser k-mesh as a check (9 atoms, 1,620 k-points): 75 s on 4 vCPUs (Intel Xeon).", "r²SCAN single point (9 atoms, 784 k-points): 61 s on 4 vCPUs (Intel Xeon).", "Together these used 16 vCPU-minutes."]}}